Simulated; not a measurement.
{"formula": "ZnAu2Cl8", "space_group": "C2/c", "property": "Mössbauer parameters", "of": {"nucleus": "197Au"}, "method": {"name": "r²SCAN+rVV10", "program": "dft", "known_error": "Those of linear gold(I) were 11 to 38% too small, and those of square-planar gold(III) up to 1.9 mm/s off, most of all where the measured one is near zero."}, "notes": ["Spin–orbit coupling is left out, which can move the gradients at and beside Au. In our tests it moved some heavy elements' by next to nothing, and Bi's in Bi₂Se₃ by over half.", "The remaining notes are on the crystal's structure and ground state.", "In our tests on compounds of Rh, Ir, Pd, Pt or Au with oxygen or a halogen, the gap in r²SCAN+rVV10 was typically 30 to 50% narrower than HSE06's, which may itself be too wide."], "structure": {"cell": {"a": 16.625, "b": 7.237, "c": 11.998, "beta": 131.26}, "sites": [["Zn", "4e", 0, 0.2413, 0.25], ["Au", "8f", 0.2392, 0.1018, 0.3591], ["Cl", "8f", 0.0827, 0.2121, 0.1402], ["Cl", "8f", 0.1062, 0.5047, 0.4159], ["Cl", "8f", 0.1384, 0.0134, 0.4214], ["Cl", "8f", 0.1654, 0.3023, 0.7049]], "relaxed_in": "r²SCAN+rVV10", "starting_structure": "a guess, made by putting other elements into another crystal's structure, and relaxing or resizing it with learned potentials"}, "values": {"sites": {"Au": {"isomer_shift_mm_per_s": null, "quadrupole_splitting_mm_per_s": -0.47, "Vzz_1e21_V_per_m2": -4.06, "asymmetry": 0.78, "Vzz_axis": "at 80° to its shortest bond (to Cl)"}}}, "ground_state": {"method": "r²SCAN+rVV10", "program": "dft", "energy_above_hull_meV_per_atom": 0, "magnetic_order": "none"}, "notes_on_the_results": {"notes": ["The parameters are for atoms at rest. Velocities are for the γ ray of 77.3 keV. The splitting has the sign of eQVzz, for the ground level's tabulated quadrupole moment Q of +547 mb (Stone, IAEA, INDC(NDS)-0833, 2021).", "At Au the isomer shift comes out as +0.35 mm/s.", "By Löwdin's projections in the DFT code, Au's d orbitals hold 9.24 electrons, and dxy + dx²−y² − (dxz + dyz)/2 − dz² is −0.57, with z along the axis of Vzz. These counts move charge from anions to cations, so they compare only between sites with like neighbours, and to about 0.03 electron. A positive imbalance makes Vzz more positive, but uneven p orbitals, which aren't counted, often outweigh it.", "The isomer shift is against a source in Pt, from the density at the nucleus by a straight line that is fitted to the measured shifts of 12 sites. It misses those by nearly a fifth of their range, so the shift isn't given as a value."]}, "run_times": {"this_property": ["r²SCAN+rVV10 single point with electric field gradients (22 atoms, 75 k-points): 74 s on 4 vCPUs (Intel Xeon).", "r²SCAN+rVV10 single point (22 atoms, 75 k-points): 25 s on 16 vCPUs (Intel Xeon).", "Together these used 12 vCPU-minutes."]}}